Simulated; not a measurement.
{"formula": "Sr2SF2", "space_group": "P-3m1", "property": "elastic stiffness", "method": {"name": "r²SCAN, from the stresses under strains of about 1% with the atoms relaxed, at 0 K", "program": "dft", "known_error": "In our tests of r²SCAN on semiconductors and insulators without moments, the bulk modulus was typically 6% from the measured one (167 crystals), and the shear modulus 4%, mostly too high (57)."}, "notes": ["The constants are the independent ones, in Voigt's notation, with x along a and y in the plane of a and b.", "The first three moduli are a polycrystal's, as Hill's means of Reuss's and Voigt's bounds, and they give the sound speeds and the Debye temperature. The hydrostatic bulk modulus is a single crystal's, in the limit of zero pressure. The minimum conductivity is Cahill's estimate of what vibrations alone would carry in the same solid fully disordered, at high temperature, and isn't the crystal's.", "An elastically stable crystal can still have unstable vibrations.", "The remaining notes are on the crystal's structure and ground state.", "The gap in r²SCAN is typically 20 to 30% too narrow, by our tests."], "structure": {"cell": {"a": 4.163, "c": 6.891}, "sites": [["Sr", "2d", "1/3", "2/3", 0.2573], ["S", "1a", 0, 0, 0], ["F", "2d", "1/3", "2/3", 0.6189]], "relaxed_in": "r²SCAN", "starting_structure": "a calculated one, made by putting other elements into a structure from the Materials Project or the Crystallography Open Database and relaxing it with the learned potential PET-OMat"}, "values": {"bulk_modulus_GPa": 61.6, "shear_modulus_GPa": 34.5, "young_modulus_GPa": 87.3, "poisson_ratio": 0.26, "elastically_stable": true, "elastic_constants_GPa": {"C11": 99.8, "C12": 36.6, "C13": 42.9, "C33": 112, "C44": 39.9, "C14": -2.9}, "density_g_per_cm3": 3.94, "hydrostatic_bulk_modulus_GPa": 61.4, "bulk_modulus_bounds_GPa": [61.4, 61.8], "shear_modulus_bounds_GPa": [34.2, 34.9], "universal_anisotropy_index": 0.1, "bulk_over_shear_modulus": 1.78, "young_moduli_along_x_y_z_GPa": [78.1, 78.1, 84.6], "linear_compressibilities_along_x_y_z_per_TPa": [5.95, 5.95, 4.38], "longitudinal_sound_speed_km_per_s": 5.23, "transverse_sound_speed_km_per_s": 2.96, "mean_sound_speed_km_per_s": 3.29, "debye_temperature_K": 357, "minimum_lattice_thermal_conductivity_W_per_m_K": 0.82}, "ground_state": {"method": "r²SCAN", "program": "dft", "energy_above_hull_meV_per_atom": 27, "magnetic_order": "none"}, "run_times": {"this_property": ["r²SCAN relaxation in a fixed cell for the elastic constants, 4 runs (5 atoms, 240 k-points): from 6 s to 32 s (both of those: 4 steps) on 4 vCPUs, summing to 68 s."]}}